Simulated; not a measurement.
{"formula": "Ba3CaCo2O8", "space_group": "P-3m1", "property": "effective masses", "method": {"name": "r²SCAN+U without spin–orbit coupling or phonons, as the bare bands' conductivity masses, averaged over each edge's carriers at 300 K", "program": "The DFT code and BoltzTraP2 26.3.1"}, "notes": ["A carrier's mass is the harmonic mean over directions.", "The distance to the next band is the least at one k-point, among the states within 0.1 eV of the edge.", "The masses are averaged over magnetic domains.", "The moments are held in their order, which a real crystal may have lost at 300 K. Another order, even of nearly the same energy, can halve or double a heavy mass.", "These masses can depend strongly on the U, and with the same U two codes differed by a quarter in one of our tests. Real carriers in such a crystal may hop as small polarons, which are left out.", "The remaining notes are on the crystal's structure and ground state.", "In our tests on oxides, the gap in r²SCAN with a U missed measured ones by 0.5 eV on average, and was about as often too wide as too narrow.", "r²SCAN+U can choose the wrong magnetic order, or give one to a crystal that really has none."], "caution": "Some of these results are doubtful; see the notes after them.", "values": {"electron_mass_mₑ": 9.6, "electron_masses_by_direction_mₑ": {"in the ab plane": 36, "along c": 3.9}, "electron_density_of_states_mass_mₑ": 14, "effective_density_of_conduction_states_at_300_K_per_cm3": 1.3e+21, "distance_to_the_next_conduction_band_of_its_spin_eV": 0.0, "hole_mass_mₑ": 5.2, "hole_masses_by_direction_mₑ": {"in the ab plane": 4.6, "along c": 7.1}, "hole_density_of_states_mass_mₑ": 14, "effective_density_of_valence_states_at_300_K_per_cm3": 1.2e+21, "distance_to_the_next_valence_band_of_its_spin_eV": 0.0}, "structure": {"cell": {"a": 5.906, "c": 7.522}, "sites": [["Ba", "1a", 0, 0, 0], ["Ba", "2d", "1/3", "2/3", 0.3451], ["Ca", "1b", 0, 0, 0.5], ["Co", "2d", "1/3", "2/3", 0.787], ["O", "2d", "1/3", "2/3", 0.0186], ["O", "6i", 0.1719, 0.8281, 0.6918]], "relaxed_in": "r²SCAN+U (U = 2.3 eV on Co)", "starting_structure": "a calculated one from the Alexandria database"}, "ground_state": {"method": "r²SCAN+U", "program": "dft", "energy_above_hull_meV_per_atom": 33, "magnetic_order": "antiferromagnetic"}, "notes_on_the_results": {"notes": ["The magnetic cell is twice as large as the crystal's primitive cell. That folds the bands, so the next band can be the same one, brought from another wavevector."], "on_the_method": {"known_error": "We have no test on magnets or on bands as narrow as its electrons' and holes', whose masses depend strongly on the functional and the U, and whose real carriers often hop as small polarons."}}, "run_times": {"this_property": ["r²SCAN+U single point with band energies, 6 runs (28 atoms, 120 k-points, spin-polarised): from 24 s (bands at 2 k-points) to 2.0 min (bands at 320 k-points) on 16 vCPUs (AMD EPYC), summing to 8.7 min.", "BoltzTraP2, band interpolation and Boltzmann transport (28 atoms, 28 bands, 530 irreducible k-points): 7 s on 4 vCPUs (Intel Xeon).", "Together these used 2.3 vCPU-hours."]}}